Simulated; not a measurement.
{"formula": "Au6ZnGe2", "space_group": "C2/m", "property": "Mössbauer parameters", "of": {"nucleus": "197Au"}, "method": {"name": "r²SCAN", "program": "dft", "known_error": "Those of linear gold(I) were 11 to 38% too small, and those of square-planar gold(III) up to 1.9 mm/s off, most of all where the measured one is near zero."}, "notes": ["Spin–orbit coupling is left out, which can move the gradients at and beside Au. In our tests it moved some heavy elements' by next to nothing, and Bi's in Bi₂Se₃ by over half.", "Where the asymmetry is near 1, the signs and Vzz's axis say little."], "structure": {"cell": {"a": 11.574, "b": 4.738, "c": 7.495, "beta": 127.41}, "sites": [["Au", "4i", 0.1589, 0, 0.8439], ["Au", "4i", 0.3111, 0, 0.3448], ["Au", "4i", 0.4734, 0, 0.1549], ["Zn", "2a", 0, 0, 0], ["Ge", "4i", 0.137, 0, 0.4626]], "relaxed_in": "r²SCAN", "starting_structure": "a calculated one from the Alexandria database"}, "values": {"sites": {"Au1": {"isomer_shift_mm_per_s": null, "quadrupole_splitting_mm_per_s": -0.74, "Vzz_1e21_V_per_m2": -6.46, "asymmetry": 0.74, "Vzz_axis": "along b"}, "Au2": {"isomer_shift_mm_per_s": null, "quadrupole_splitting_mm_per_s": 1.57, "Vzz_1e21_V_per_m2": 14.6, "asymmetry": 0.28, "Vzz_axis": "towards a neighbouring Zn"}, "Au3": {"isomer_shift_mm_per_s": null, "quadrupole_splitting_mm_per_s": 1.35, "Vzz_1e21_V_per_m2": 11.3, "asymmetry": 0.91, "Vzz_axis": "at 81° to its shortest bond (to Au)"}}}, "ground_state": {"method": "r²SCAN", "program": "dft", "energy_above_hull_meV_per_atom": 101, "magnetic_order": "none"}, "notes_on_the_results": {"notes": ["The parameters are for atoms at rest. Velocities are for the γ ray of 77.3 keV. The splitting has the sign of eQVzz, for the ground level's tabulated quadrupole moment Q of +547 mb (Stone, IAEA, INDC(NDS)-0833, 2021). A site's number counts its element's sites in the structure's order.", "At Au1 the isomer shift comes out as +0.73 mm/s.", "At Au2 the isomer shift comes out as +2.24 mm/s.", "At Au3 the isomer shift comes out as +1.26 mm/s.", "By Löwdin's projections in the DFT code, Au1's d orbitals hold 9.71 electrons, and dxy + dx²−y² − (dxz + dyz)/2 − dz² is −0.02, with z along the axis of Vzz; Au2's d orbitals hold 9.66 electrons, and dxy + dx²−y² − (dxz + dyz)/2 − dz² is −0.08, with z along the axis of Vzz; Au3's d orbitals hold 9.75 electrons, and dxy + dx²−y² − (dxz + dyz)/2 − dz² is −0.03, with z along the axis of Vzz. These counts move charge from anions to cations, so they compare only between sites with like neighbours, and to about 0.03 electron. A positive imbalance makes Vzz more positive, but uneven p orbitals, which aren't counted, often outweigh it.", "The isomer shift is against a source in Pt, from the density at the nucleus by a straight line that is fitted to the measured shifts of 12 sites. It misses those by nearly a fifth of their range, so the shift isn't given as a value."]}, "run_times": {"this_property": ["r²SCAN single point with electric field gradients (9 atoms, 2,376 k-points): 73 s on 16 vCPUs (Intel Xeon).", "r²SCAN single point with electric field gradients on a coarser k-mesh as a check (9 atoms, 1,176 k-points): 2.0 min on 4 vCPUs (Intel Xeon).", "r²SCAN single point (9 atoms, 576 k-points): 22 s on 16 vCPUs (Intel Xeon).", "Together these used 33 vCPU-minutes."]}}